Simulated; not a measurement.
{"formula": "CsCrP2O2Se5", "space_group": "P1", "property": "altermagnetism and spin splitting", "method": {"name": "r²SCAN+rVV10", "program": "dft", "known_error": "Its classing of a given order agreed with a second analysis for all 137 antiferromagnets in our tests, so it is as sure as the calculated order and structure."}, "notes": ["These values belong to the calculated collinear order, which may well not be the real one, and another order would have others.", "The remaining notes are on the crystal's structure and ground state.", "Without a U, the gap in r²SCAN+rVV10 of a compound with moments on an open d shell can be several times too narrow.", "r²SCAN+rVV10 can choose the wrong magnetic order, or give one to a crystal that really has none."], "caution": "The crystal's structure or ground state is in some doubt; see the notes after the results.", "structure": {"cell": {"a": 5.801, "b": 6.361, "c": 8.053, "alpha": 82.52, "beta": 76.91, "gamma": 70.28}, "sites": [["Cs", "1a", 0, 0, 0], ["Cr", "1a", 0.6732, 0.1942, 0.5546], ["P", "1a", 0.3878, 0.0876, 0.2719], ["P", "1a", 0.8583, 0.5282, 0.6638], ["O", "1a", 0.5852, 0.1206, 0.3594], ["O", "1a", 0.7441, 0.3415, 0.7416], ["Se", "1a", 0.1168, 0.9574, 0.4656], ["Se", "1a", 0.1357, 0.4365, 0.1929], ["Se", "1a", 0.2361, 0.4532, 0.7059], ["Se", "1a", 0.6215, 0.8562, 0.7624], ["Se", "1a", 0.7605, 0.5484, 0.3956]], "relaxed_in": "r²SCAN+rVV10", "starting_structure": "a calculated one from the Open Quantum Materials Database"}, "values": {"is_altermagnet": false, "largest_spin_moment_within_a_sphere_μB": 2.43}, "ground_state": {"method": "r²SCAN+rVV10", "program": "dft", "energy_above_hull_meV_per_atom": 196, "magnetic_order": "antiferromagnetic", "kind_of_order_is_decided_in_this_method": false}, "notes_on_the_results": {"notes": ["In the calculated order, spins are parallel out to 7.01 Å, and opposed in all of the Cr–Cr pairs at 8.05 Å and in all at 8.79 Å. The real crystal's pattern can be another.", "It isn't an altermagnet, since a translation takes one spin's atoms to the other's, which makes the two spins' bands the same at every k-point. None of the orders that were searched is one.", "The remaining notes are on the crystal's structure and ground state.", "The crystal's relaxation began in space group C2 with 11 atoms in the primitive cell, and didn't keep that symmetry.", "The magnetic order is undecided, since the orders that were compared may have ended in different structures or states.", "Against the structure on which the magnetic orders were first compared, the lowest one's relaxation strains the crystal by up to 15.5% and shifts atoms by up to 1.10 Å.", "Relaxed from the crystal's structure, a start with parallel spins ends as low or lower, so the magnetic order is in doubt."]}}